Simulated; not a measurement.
{"title": "Electromigration: the electrons' wind on Al as it jumps into a vacancy of Al3Sc", "method": "Plane-wave PAW DFT, at 570 eV with a Fermi–Dirac smearing of 0.1 eV and no spin–orbit coupling, in a cell of 128 sites at the cold lattice. r²SCAN relaxed this named jump's ends, from shaken starts, and its path, by a nudged elastic band of five images that also tried three routes to the side, and searched its start and top for lower electronic states. Other routes through the crystal weren't searched here. On a spline through that band, and with no further relaxation, 11 images (half of them by symmetry) gave self-consistent Hamiltonians on 4×4×4 k-points, which the program projected on s, p and d orbitals on 2×2×2. The highest energy is that of a parabola through the top three. The wind is from our own script, and not from that program. It sets each Hamiltonian into the infinite crystal, solves for the scattered waves at the Fermi level (broadened by 0.06 eV) to all orders, fills them as a current would with one relaxation time for all, and sums their work on the atom and its yielding neighbours. Between images it interpolates the Hamiltonians by a cubic, and takes more points of that wherever the force peaks. PBEsol, RPBE and LAK take the same path, scaled to each one's own volume of the crystal, and start from the same spin state. This is a jump in the bulk, whereas atoms in a thin line mostly move along its boundaries and faces. LAK's energies aren't given.", "our tests": "From cells of 64 sites to ones of 108 or 125, r²SCAN's K changed by 1 to 11% for the own atoms of Al, Cu and Mo, by 9 µΩ·cm (over half of a value near zero) for Rh's, and by 40% for Ni in NiAl. From about 100 sites to twice as many, it changed by 7% for that jump and by 4% for one of Al in CuAl2. Twice as many images changed it by 2% or less for Mn in Cu and Nb in Al3Nb, by 3 and 12 µΩ·cm (17% and nearly all, of values near zero) for Ir in IrAl and Rh in RhSi, and by 6 to 48% for Co in Cu, Rh, Ir, W and Co2Si, whose electronic state seems to switch on the way. A band of 11 images changed it by at most 5% in five crooked jumps, and twice the broadening raised Mo's by 11%. On unrelaxed jumps in PBEsol, a rough second route through the program's own linear response gave the force at the top within about 15% in Cu and Al and 35% in Mo. The single relaxation time is untested, and matters most where electrons and holes nearly cancel.", "lab check": "This method missed its lab check. Against 14 firmly measured effective charges times resistivities, nearly all in noble or simple metals, the main method had the wrong sign in 1 (sodium, whose cold cell distorted), and erred by a factor of 1.7 on average, with a wrong sign counted as tenfold. Against 14 less certain ones it had the wrong sign in 4, and the factor was 3.3. In transition metals its sign was wrong in 3 of 4. Most measurements include the direct force, and laboratories differ severalfold. We found none for Ru, Mo, Rh, Ir, W or a compound.", "host": {"formula": "Al3Sc", "structure": "L12", "space group": "Pm-3m (221)", "a, b and c in r²SCAN, Å": [4.087, 4.087, 4.087]}, "jump": {"sites": "from the Al site to another", "length, Å": 2.89, "in units of a, b and c": [0.5, 0.5, 0.0], "its path, in r²SCAN": "With its copies this jump leads through the whole crystal."}, "result": {"about": "K is the current's work over the whole jump, divided by the jump's length, the charge e and the current density. It's negative where the atom is pushed along the electrons' flow, towards the anode, and K over the metal's resistivity is the wind's part of this jump's effective charge Z*. The field's direct force isn't in it. An element's measured Z* combines all the jumps that carry it through the crystal, and a solute's also has the flow of vacancies around it.", "the wind's coefficient K, in µΩ·cm, for a current along the jump": {"r²SCAN": -98, "PBEsol": -89, "RPBE": -93, "LAK": -104}, "K with the Fermi level 0.05 eV lower and higher, in r²SCAN": [-102, -92], "direction": "As calculated, with the current along the jump, the wind pushes it along the electrons' flow in each method, and their range is 16% of their mean. K's real sign may be the opposite, since this method often had the wrong sign against the few, uncertain measurements in transition metals.", "the size of its mean force at 10 MA/cm², in r²SCAN, eV/µm": 0.098, "the highest energy over the start, with no current, eV": {"r²SCAN": 1.04, "PBEsol": 0.98, "RPBE": 0.9}, "rates": {"about": "The common logarithm of (kT/h) exp(−E/kT), per second, for this jump once the vacancy is there, with the highest energy as E. The prefactor is assumed, so it may be a power of ten or two off. In our tests, larger cells changed such barriers by up to 7%, or by up to about 2.5 powers of ten at 105 °C.", "105 °C": {"r²SCAN": -1.0, "PBEsol": -0.2, "RPBE": 0.9}, "400 °C": {"r²SCAN": 5.4, "PBEsol": 5.8, "RPBE": 6.4}}}, "along the path, in r²SCAN": {"the atom's progress along the jump at each image, Å": [0.03, 0.27, 0.54, 0.84, 1.14, 1.44, 1.75, 2.05, 2.35, 2.61, 2.86], "energy at each image, eV": [0.0, 0.11, 0.38, 0.71, 0.95, 1.04, 0.95, 0.71, 0.38, 0.11, 0.0], "K in each stretch between images, µΩ·cm": [-12, -34, -85, -151, -192, -191, -151, -85, -33, -12], "its nearest atoms in r²SCAN, Å": {"at the start": ["2 Al at 2.85", "1 Al at 2.87", "2 Sc at 2.88", "2 Al at 2.90", "2 Sc at 2.90", "2 Al at 2.91"], "at the top": ["2 Al at 2.54", "2 Sc at 2.77", "2 Al at 2.94"]}, "the whole defect's resistivity, µΩ·cm per at.%": {"by our script, with Ziman's formula, along the jump": {"at the start": 10.9, "at the middle image": 12.1}, "at the start, as a mean over directions": {"by that formula": 11.8, "by the program's own solver, in r²SCAN": 11.2}}}, "series": ["The electrons' wind on the host atoms in conductors for wiring"], "structures, in r²SCAN": {"crystal": {"primitive vectors, Å": [[4.0871, 0.0, 0.0], [0.0, 4.0871, 0.0], [0.0, 0.0, 4.0871]], "atoms, Å": ["Sc 0 0 0", "Al 0 2.0435 2.0435", "Al 2.0435 0 2.0435", "Al 2.0435 2.0435 0"], "supercell, in primitive vectors": [[2, 2, 2], [-2, 2, -2], [-2, -2, 2]]}, "the jump's two sites, Å": [[0.0, 2.0435, 2.0435], [2.0435, 4.0871, 2.0435]], "the atom and its nearest at the start, from its first site": ["Al 0.027 0.014 0", "Al 2.044 0.014 -2.017", "Al 2.044 0.014 2.018", "Al -2.009 2.043 0", "Sc -0.004 2.043 2.048", "Sc -0.005 2.044 -2.049", "Al 2.044 -2.064 0", "Sc 0.002 -2.047 -2.042", "Sc 0.003 -2.046 2.042", "Al -2.036 -2.031 0.001", "Al -2.038 0 -2.043", "Al -2.039 0 2.043", "Al 4.061 0.013 0", "Al 0.027 4.074 0", "Al 0.001 -0.001 4.082", "Al 0.001 0 -4.082", "Al -0.001 -4.09 0", "Al -4.085 0 0"], "the atom and its nearest at the top, from its first site": ["Al 1.243 0.804 0", "Al 2.073 -0.03 -2.252", "Al 2.073 -0.03 2.252", "Sc -0.013 2.058 2.128", "Sc -0.014 2.057 -2.128", "Al 4.067 -0.019 0", "Al 2.062 -2.022 0", "Al 0.046 4.013 0", "Al -1.97 1.998 0", "Sc 4.058 2.031 -2.036", "Sc 4.059 2.03 2.036", "Sc 0.013 -2.017 2.037", "Sc 0.013 -2.017 -2.037", "Al 2.039 4.072 -2.039", "Al 2.04 4.072 2.038", "Al -2.027 0.004 -2.037", "Al -2.027 0.003 2.038", "Al 4.055 4.074 0", "Al -2.028 -2.012 0"]}, "run_times": ["r²SCAN relaxation of the perfect crystal (4 atoms): 6 s on 8 vCPUs (AMD EPYC).", "r²SCAN relaxations and nudged elastic band in the DFT code (127 atoms): 2,082 s on 16 vCPUs (AMD EPYC).", "r²SCAN single points along a jump, with their models in local orbitals, in the DFT code (127 atoms): 3,750 s on 32 vCPUs (Intel Xeon).", "PBEsol stresses of the perfect crystal, for its volume, in the DFT code (4 atoms): 9 s on 8 vCPUs (AMD EPYC).", "PBEsol single points along a jump, with their models in local orbitals, in the DFT code (127 atoms): 2,387 s on 32 vCPUs (AMD EPYC 9755).", "RPBE stresses of the perfect crystal, for its volume, in the DFT code (4 atoms): 8 s on 8 vCPUs (AMD EPYC).", "RPBE single points along a jump, with their models in local orbitals, in the DFT code (128 atoms): 2,375 s on 32 vCPUs (Intel Xeon).", "LAK stresses of the perfect crystal, for its volume, in the DFT code (4 atoms): 9 s on 8 vCPUs (AMD EPYC).", "LAK single points along a jump, with their models in local orbitals, in the DFT code (127 atoms): 2,973 s on 32 vCPUs (AMD EPYC 9755).", "r²SCAN residual resistivity in the DFT code (127 atoms): 174 s on 16 vCPUs (AMD EPYC)."]}